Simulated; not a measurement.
{"formula": "Ba2ZnWO6", "space_group": "Fm-3m", "property": "relaxed structure and ground state", "method": {"name": "PBE", "program": "VASP 6.6.1", "in_general": "The crystal is relaxed with density functional theory in VASP, a plane-wave PAW code, using PBE, a GGA functional, with spin. DFT starts from a learned potential's guess (PET-MAD or PET-OMat) where that lies near the starting structure, and from the starting structure too where the guess goes far. A few collinear magnetic orders are tried wherever a moment survives, and the relaxation keeps the starting symmetry unless such an order lowers it. All this is at 0 K, for perfectly ordered crystals, without zero-point energy, spin–orbit coupling, a Hubbard U or long-range dispersion forces. VASP gives the energies, forces and stresses, and our own optimiser moves the atoms and the cell, with the stress corrected for the finite cutoff."}, "values": {"volume_Å3_per_atom": 13.78, "density_g_per_cm3": 7.47, "formation_energy_eV_per_atom": -2.441, "band_gap_eV": 3.06, "least_direct_gap_eV": 3.11, "magnetic_order": "none"}, "structure": {"cell": {"a": 8.2}, "sites": [["Ba", "8c", 0.25, 0.25, 0.25], ["Zn", "4a", 0, 0, 0], ["W", "4b", 0.5, 0.5, 0.5], ["O", "24e", 0.2631, 0, 0]], "relaxed_in": "PBE", "starting_structure": "a calculated one from the Materials Project", "before_relaxation": {"space_group": "Fm-3m", "cell": {"a": 8.261}, "sites": [["Ba", "8c", 0.25, 0.25, 0.25], ["Zn", "4a", 0, 0, 0], ["W", "4b", 0.5, 0.5, 0.5], ["O", "24e", 0.2623, 0, 0]]}}, "notes_on_the_results": {"notes": ["Relaxed Ba₂ZnWO₆: space group Fm-3m, 10 atoms in the primitive cell, 13.78 Å³ per atom, 7.47 g/cm³", "Neighbours: Ba has 12 O at 2.90 Å [BaO₁₂ cuboctahedron]. Zn has 6 O at 2.16 Å [ZnO₆ octahedron]. W has 6 O at 1.94 Å [WO₆ octahedron]. O has 1 W at 1.94 Å, 1 Zn at 2.16 Å (W–O–Zn 180°) and 4 Ba at 2.90 Å. The shortest Ba–Zn distance is 3.55 Å and Ba–W 3.55 Å.", "Formation energy: −2.441 eV per atom, from bcc Ba (space group Im-3m), hcp Zn (space group P6_3/mmc), bcc W (space group Im-3m) and O₂ molecules.", "Magnetism: no moments survive from a start with parallel spins.", "Band gap (PBE): 3.06 eV, indirect, from Γ to X. The least direct gap is 3.11 eV, at X."]}, "run_times": {"this_calculation": ["VASP, PBE single point, 2 runs (10 atoms): 22 s (5×5×5 k-mesh) and 29 s (4×4×4 k-mesh, spin-polarised, light settings) on 16 vCPUs (AMD EPYC).", "The learned potential PET-OMat, finite-difference Hessian to precondition DFT's relaxation (10 atoms): 9 s on 4 vCPUs (AMD EPYC).", "VASP, PBE relaxation (10 atoms, 4×4×4 k-mesh, 3 steps): 43 s on 16 vCPUs (AMD EPYC).", "VASP, PBE single point with band energies (10 atoms, 4×4×4 k-mesh, bands at 62 k-points): 54 s on 16 vCPUs (Intel Xeon).", "Together these used 40 vCPU-minutes."]}}